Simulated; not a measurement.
{"film": "hydrogenated amorphous carbon (a-C:H) with 36% H", "gas": "He", "method": "Plane-wave PAW DFT in VASP 6.6.1, at Γ, in fixed periodic cells with one neutral molecule or atom of the gas. The learned potential PET-MAD-S 1.6, with D3, proposed the sites and paths, and chose the optimiser's steps. Any structure here was then relaxed on r²SCAN+rVV10's own forces, with a cutoff of 400 eV and VASP's standard PAW datasets for most non-metals. Those settings also gave the vibrations, and leave multiple bonds such as N₂'s about 1% too long. Energies are single points at those structures, with more accurate datasets and a cutoff of 600 eV, in r²SCAN+rVV10, rev-vdW-DF2, PBE0-D3(BJ) and r²SCAN. The last lacks long-range dispersion, and any of them may prefer another site or path than the first's. Spin is assumed to be absent. Energies have no zero-point or thermal term, unless they say so.", "cells": "The film is modelled by 5 periodic cells, with no surface, which were chosen from 12 for a low energy and a wide gap. Each was built from chosen groups, with no dangling bond, by Wooten, Winer and Weaire's bond switching on our own rough springs, at a chosen 1.75 g/cm³, so its chemistry is assumed, and a deposited film has more defects. The learned potential PET-MAD-S 1.6 then relaxed each, with or without a brief anneal, and kept whichever of 20 or more local disturbances lowered it, and r²SCAN+rVV10 relaxed it to zero stress. This case tried 5 of them, with their atoms relaxed again in VASP.", "check_against_measurements": "This case has no verdict of its own. r²SCAN+rVV10's medians, with zero-point energy, were compared with measurements by marks that were set beforehand. Plain, melt-quenched amorphous SiO₂ passes, against silica glass. For He, Ne, H₂, O₂, Ar and N₂ the barriers to diffusion are off by 0.11 eV (14%) on average, and the permeabilities, at 200 to 1,000 °C, by a factor of 5. With Kr too, the permeabilities' activation energies are off by 0.16 eV (19%). Ar's barriers are too high, and O₂'s and N₂'s too low. SiO₂ of ordinary density that was built by bond switching is too open: its permeabilities are about 30 times too high, and their activation energies just miss their mark of 25%. A looser set of four barriers to diffusion, whose real films may differ from these cells, is off by 44%, and misses its mark of 35%. He's in amorphous ZrSiO₄ is within 1%, and water's is too low by under 10% in SiO₂ and by about a quarter in porous SiCOH, but H₂'s in hydrogenated carbon is six times too high. Against membranes that probably have pores or defects, with no mark, the activation energies of He and H₂ in SiC:H are six to eight times too high, and in the most methylated SiCOH, He's is about 20% too high and CO₂'s a third of the measured one. So a deposited film may pass a gas far more easily than these cells do.", "known_errors": "These are of the barrier to permeation in r²SCAN+rVV10, with percentages of the values' mean size. A case's cells scatter by 0.42 eV (37%) on average, as a standard deviation, so a median of five is itself rough. In cells of 22 films, nearly all of light elements, eight k-points or single points in a second code (our DFT code) each moved it by under 0.01 eV (under 1%) on average. Relaxing at the final settings moved it by 0.02 eV (1%), mostly through one cell that fell by a fifth. In the learned potential, eight copies of the cell with one molecule lowered it by 0.04 eV (3%) on average, and by up to 0.12 eV, in the 20 that converged. A harder search from another seed gave the same value, to 0.03 eV, in 24 of 28 cells, a lower one in two, a higher one in one, and no path in one. ", "film_alone": {"atoms_in_a_cell": {"C": 96, "H": 54}, "density_g_per_cm3": 1.79, "median_gap_at_Γ_eV": {"r²SCAN+rVV10": 2.04, "rev-vdW-DF2": 1.89, "PBE0-D3(BJ)": 3.52, "r²SCAN": 2.05}}, "definitions": "A cell's path is the lowest that was found on which the gas can go on without end, in any one direction, through the periodic film. A window is a narrow place between two voids, and a top is a maximum of the energy along a path. The barrier to permeation is the highest top's energy minus the free gas's, and is negative where the whole path lies below that. The barrier to diffusion is that top's energy minus the cell's lowest site's, for a gas that has come to equilibrium among the sites. The gas has to stay whole, with no new covalent bond, though it may bind to a metal's ion, and H₂O, NH₃, HF and H₂ to any cation. Nothing here includes pinholes, cracks, grain boundaries, pores wider than a cell or transport after a reaction, any of which can carry far more in a real film. The potential searched the windows, dropping any hop in which the gas reacts, and it alone shows that a path joins up. DFT converged those of its tops that could be the highest, and their rivals, and then relaxed to both sides of the highest. A ring is a loop of the film's bonds at that top. The gas is followed in straight lines from the top to the minima on both sides, and may cross the smallest ring well before or after the top, which counts only if that ring is still whole. A larger ring is also named if one was found around the gas at the top. A top's lowest vibration is taken for the one along the path, and is left out. The gas's vibrations are harmonic, with the film held. One whose force constant is negative or under 0.05 eV/Å² is listed as soft, and is raised to that wherever it's used. The film's strain energy is that of its atoms as they stand, with the gas taken away, minus the relaxed film's. Two of the film's atoms count as bonded up to 0.33 Å beyond their covalent radii's sum, but not a metal to a metal, Si or Ge, nor two cations that only share an edge. A bond is listed as broken or made only if their distance also changes by more than 0.5 Å.", "cells_with_a_value": 5, "median_barrier_to_permeation_eV": {"r²SCAN+rVV10": 0.47, "rev-vdW-DF2": 0.51, "PBE0-D3(BJ)": 0.42, "r²SCAN": 0.52}, "methods_with_dispersion_agree_on_that": {"on_the_sign": true, "spread_eV": 0.09, "as_a_percent_of_r²SCAN+rVV10's": 19}, "median_barrier_to_diffusion_eV": {"r²SCAN+rVV10": 0.5, "rev-vdW-DF2": 0.55, "PBE0-D3(BJ)": 0.45, "r²SCAN": 0.5}, "r²SCAN+rVV10's_medians_with_the_gas's_zero-point_energy_eV": {"permeation": 0.52, "diffusion": 0.53}, "rough_permeability": {"about": "By transition-state theory at each cell's highest top alone: (kT/h) × (q_top/q_gas) × exp(−E/kT) × L²/(3V) ÷ RT. E is the barrier to permeation with no zero-point energy, L the path's repeat and V the cell's volume. q_top is the partition function of the gas's vibrations there, less the lowest, and q_gas the free ideal gas's in a unit volume, both from the bottoms of their wells. Every method takes r²SCAN+rVV10's vibrations. For a dilute gas, the flux through a film is this times the difference in pressure, divided by the thickness. It leaves out other paths and tops, tunnelling, the film's own motion and any change in the film on heating. It's therefore uncertain by a power of ten at best, and by many where the barrier is high, the film is cold or the cells differ.", "median_log10_of_mol_per_m_s_Pa": {"25 °C": {"r²SCAN+rVV10": -21.6, "rev-vdW-DF2": -22.5, "PBE0-D3(BJ)": -20.8, "r²SCAN": -22.4}, "200 °C": {"r²SCAN+rVV10": -18.5, "rev-vdW-DF2": -19.1, "PBE0-D3(BJ)": -18.0, "r²SCAN": -19.0}, "400 °C": {"r²SCAN+rVV10": -17.0, "rev-vdW-DF2": -17.3, "PBE0-D3(BJ)": -16.6, "r²SCAN": -17.3}}, "r²SCAN+rVV10's_in_each_cell": {"25 °C": [-21.6, -17.0, -22.8, -22.4, -21.6], "200 °C": [-18.5, -15.4, -19.3, -19.0, -18.4], "400 °C": [-17.0, -14.5, -17.5, -17.3, -16.8]}}, "by_cell": {"cell 1": {"search": "The potential tried 73 windows and relaxed 24 hops among 17 sites, in 9,068 force calls. The path repeats after 10.4 Å. DFT was run at 1 of its 6 tops, and at 3 of rival paths.", "highest_top": {"energy_above_the_free_gas_eV": {"r²SCAN+rVV10": 0.46, "rev-vdW-DF2": 0.51, "PBE0-D3(BJ)": 0.41, "r²SCAN": 0.51}, "r²SCAN+rVV10": {"it_is": "a converged saddle", "zero-point_energy_above_the_free_gas's_eV": 0.06, "gas's_wavenumbers_per_cm": [390, 520], "nearest_contacts_Å": "He···H 1.77, He···H 1.78, He···H 1.88, He···H 2.00, He···H 2.02, He···H 2.03", "gas's_Bader_charge": -0.03, "from_its_centre_to_the_untouched_film's_nearest_atom_Å": 1.68, "film's_largest_move_Å": "H 0.12", "film's_strain_energy_eV": 0.05, "film's_bonds_changed": "none", "film's_atoms_within_4_Å_of_that_centre": "H 1.64 0.42 -0.51; H -1.43 -0.04 1.07; H -0.70 -1.58 -0.74; H -0.60 1.58 1.07; H -0.15 -0.19 -2.01; H 0.79 1.06 1.55; C -1.67 -0.35 2.08; C 2.15 1.08 -1.20; H -2.14 1.62 -0.47; C -1.24 -2.43 -0.33; C 0.21 0.35 -2.89; C -1.31 2.31 1.40; H 2.00 2.10 -0.81; C -1.00 -2.62 1.15; C 1.12 1.69 2.37; H -2.83 -1.09 -0.72; C -1.32 -1.82 2.18; C 1.56 1.00 -2.59; H 2.88 0.88 1.46; C -2.33 2.40 0.28; C -1.16 0.70 3.17; H -1.13 1.98 -2.58; H 1.31 3.10 0.81; H 3.33 -1.18 -0.05; C -2.71 -2.18 -0.64; H 0.41 -3.46 -1.21; H 0.38 -0.41 -3.67; C 0.30 1.09 3.54; C -0.90 1.28 -3.39; H 0.81 0.12 3.66; C 0.92 3.17 1.84; C 2.62 1.37 2.40; C -1.97 1.92 2.69; C 3.65 0.72 -1.10; C -0.66 -3.70 -1.01; C -3.19 -0.06 2.28; C -0.57 3.59 1.67"}}, "barrier_to_diffusion_eV": {"r²SCAN+rVV10": 0.48, "rev-vdW-DF2": 0.54, "PBE0-D3(BJ)": 0.43, "r²SCAN": 0.48}, "the_step_across_that_top_in_r²SCAN+rVV10": {"gas's_move_Å": 3.5, "film's_largest_move_Å": 0.4, "smallest_ring_found_that_the_gas_passes_through": "our search found none, but can miss a large one", "top_above_the_minima_on_its_two_sides,_at_the_relaxations'_settings_eV": [0.46, 0.17]}}, "cell 2": {"search": "The potential tried 72 windows and relaxed 23 hops among 18 sites, in 5,357 force calls. The path repeats after 18.3 Å. DFT was run at 5 of its 7 tops, and at 1 of rival paths.", "highest_top": {"energy_above_the_free_gas_eV": {"r²SCAN+rVV10": 0.24, "rev-vdW-DF2": 0.26, "PBE0-D3(BJ)": 0.21, "r²SCAN": 0.29}, "r²SCAN+rVV10": {"it_is": "a converged saddle", "zero-point_energy_above_the_free_gas's_eV": 0.04, "gas's_wavenumbers_per_cm": [190, 470], "nearest_contacts_Å": "He···H 1.84, He···H 1.85, He···H 2.15, He···H 2.35, He···H 2.46, He···H 2.59", "gas's_Bader_charge": -0.02, "from_its_centre_to_the_untouched_film's_nearest_atom_Å": 1.75, "film's_largest_move_Å": "H 0.10", "film's_strain_energy_eV": 0.03, "film's_bonds_changed": "none", "film's_atoms_within_4_Å_of_that_centre": "H 0.61 -1.68 0.42; H 0.10 1.75 -0.59; H -1.61 0.56 1.31; H -1.04 -1.69 -1.27; H -0.63 0.28 -2.36; H -0.67 -0.38 2.47; C -0.38 2.22 -1.45; C 0.56 -2.63 -0.11; H -2.20 1.44 -0.59; C -1.39 0.44 2.38; C -0.43 -2.60 -1.26; C -0.18 1.22 -2.71; H 0.08 2.01 2.23; C -1.86 2.38 -1.06; H -1.24 -2.29 1.86; H 3.08 0.89 0.08; H 0.74 -1.26 -2.91; H 2.86 -0.72 -1.43; H 0.08 -2.64 -2.22; C -0.76 1.74 2.89; H 2.03 1.21 2.66; C 1.14 0.75 -3.36; C 1.97 -3.04 -0.53; H 1.37 3.06 -1.56; H -1.92 3.15 -0.28; C 2.77 -2.02 1.52; C 1.37 -0.59 -3.48; C -0.58 -3.13 2.11; C 0.08 -3.75 0.87; C 3.15 -2.23 0.08; C 3.66 -1.01 -0.74; H -2.55 0.64 -2.88; C 0.40 3.52 -1.65; C 3.96 0.23 0.12"}}, "barrier_to_diffusion_eV": {"r²SCAN+rVV10": 0.28, "rev-vdW-DF2": 0.32, "PBE0-D3(BJ)": 0.25, "r²SCAN": 0.29}, "the_step_across_that_top_in_r²SCAN+rVV10": {"gas's_move_Å": 2.3, "film's_largest_move_Å": 0.2, "smallest_ring_found_that_the_gas_passes_through": "our search found none, but can miss a large one", "top_above_the_minima_on_its_two_sides,_at_the_relaxations'_settings_eV": [0.17, 0.02]}}, "cell 3": {"search": "The potential tried 71 windows and relaxed 7 hops among 10 sites, in 5,571 force calls. The path repeats after 10.3 Å. DFT was run at 1 of its 3 tops, and at 0 of rival paths.", "highest_top": {"energy_above_the_free_gas_eV": {"r²SCAN+rVV10": 0.53, "rev-vdW-DF2": 0.56, "PBE0-D3(BJ)": 0.51, "r²SCAN": 0.58}, "r²SCAN+rVV10": {"it_is": "a converged saddle", "zero-point_energy_above_the_free_gas's_eV": 0.06, "gas's_wavenumbers_per_cm": [390, 570], "nearest_contacts_Å": "He···H 1.81, He···H 1.84, He···H 1.97, He···H 2.06, He···C 2.39, He···C 2.41", "gas's_Bader_charge": -0.03, "from_its_centre_to_the_untouched_film's_nearest_atom_Å": 1.47, "film's_largest_move_Å": "H 0.39", "film's_strain_energy_eV": 0.09, "film's_bonds_changed": "none", "film's_atoms_within_4_Å_of_that_centre": "H 1.22 -1.17 -0.64; H -0.75 1.14 1.24; H -0.86 -1.73 0.34; H 0.02 -0.76 1.91; C 0.02 1.75 -1.62; C -1.00 2.06 0.75; C -0.82 2.28 -0.56; C 0.96 -2.23 -0.65; C -0.18 -2.59 0.33; C -0.13 0.95 -2.67; H -2.06 0.38 -2.05; C 0.56 -1.53 2.46; H -1.15 0.57 2.81; H -0.44 -2.05 -2.29; C -1.40 0.18 -2.90; H -1.28 -0.90 -2.95; C 0.36 -2.71 -1.96; H 2.59 -1.40 1.65; H 1.87 -2.79 -0.46; C 0.12 -2.88 1.80; H 2.09 -0.11 2.71; C 2.03 -1.18 2.56; H 2.00 2.54 -1.30; C 1.08 2.82 -1.83; H -1.96 -2.37 1.85; H 1.88 0.66 -3.20; H 0.79 3.12 1.98; C -1.34 3.29 1.55; H 1.27 1.86 3.18; H 1.70 3.50 0.50; C -1.00 -3.80 -0.25; C -0.99 3.74 -0.96; C 1.05 1.24 -3.64"}}, "barrier_to_diffusion_eV": {"r²SCAN+rVV10": 0.56, "rev-vdW-DF2": 0.62, "PBE0-D3(BJ)": 0.55, "r²SCAN": 0.57}, "the_step_across_that_top_in_r²SCAN+rVV10": {"gas's_move_Å": 7.1, "film's_largest_move_Å": 0.1, "smallest_ring_found_that_the_gas_passes_through": "C₂₆", "top_above_the_minima_on_its_two_sides,_at_the_relaxations'_settings_eV": [0.57, 0.5]}}, "cell 4": {"search": "The potential tried 72 windows and relaxed 24 hops among 20 sites, in 8,033 force calls. The path repeats after 10.6 Å. DFT was run at 2 of its 6 tops, and at 1 of rival paths.", "highest_top": {"energy_above_the_free_gas_eV": {"r²SCAN+rVV10": 0.5, "rev-vdW-DF2": 0.56, "PBE0-D3(BJ)": 0.45, "r²SCAN": 0.55}, "r²SCAN+rVV10": {"it_is": "a converged saddle", "zero-point_energy_above_the_free_gas's_eV": 0.06, "gas's_wavenumbers_per_cm": [400, 560], "nearest_contacts_Å": "He···H 1.74, He···H 1.80, He···H 1.93, He···H 2.00, He···H 2.04, He···C 2.39", "gas's_Bader_charge": -0.03, "from_its_centre_to_the_untouched_film's_nearest_atom_Å": 1.66, "film's_largest_move_Å": "H 0.12", "film's_strain_energy_eV": 0.06, "film's_bonds_changed": "none", "film's_atoms_within_4_Å_of_that_centre": "H 1.38 0.60 -0.89; H 1.14 -0.48 1.31; H -1.80 -0.69 -0.04; H -0.76 0.83 -1.66; H -1.40 0.07 1.49; C -2.06 -0.67 1.02; C 0.00 0.73 -2.44; C 1.44 1.05 -1.87; H 0.06 -0.36 -2.58; H 1.80 1.78 0.63; H -1.39 -1.99 -1.16; C 1.67 -1.13 2.00; H 2.70 -0.68 -0.67; C -0.34 -2.56 1.31; H -1.31 2.36 -1.56; C -0.20 -3.12 0.10; H -1.91 2.10 1.34; C -1.72 -2.03 1.71; H 0.84 3.16 0.14; C 1.84 2.74 0.09; C 0.82 -2.39 2.21; C -1.34 -3.04 -0.84; H 2.70 -2.10 0.37; C 2.91 -0.98 -1.69; H 2.37 -1.91 -1.89; C 2.48 0.17 -2.59; C 2.24 2.44 -1.41; C 2.88 -1.69 1.35; H 0.76 -3.54 -0.23; C -3.53 -0.30 1.15; H -1.70 -1.82 2.79; H 2.28 0.70 2.94; H -2.44 1.16 2.70; C 2.01 -0.33 3.24; C -2.78 1.93 2.00"}}, "barrier_to_diffusion_eV": {"r²SCAN+rVV10": 0.5, "rev-vdW-DF2": 0.55, "PBE0-D3(BJ)": 0.45, "r²SCAN": 0.5}, "the_step_across_that_top_in_r²SCAN+rVV10": {"gas's_move_Å": 2.9, "film's_largest_move_Å": 0.2, "smallest_ring_found_that_the_gas_passes_through": "C₂₃", "top_above_the_minima_on_its_two_sides,_at_the_relaxations'_settings_eV": [0.19, 0.32]}}, "cell 5": {"search": "The potential tried 71 windows and relaxed 7 hops among 21 sites, in 4,705 force calls. The path repeats after 10.6 Å. DFT was run at 1 of its 4 tops, and at 0 of rival paths.", "highest_top": {"energy_above_the_free_gas_eV": {"r²SCAN+rVV10": 0.47, "rev-vdW-DF2": 0.51, "PBE0-D3(BJ)": 0.42, "r²SCAN": 0.52}, "r²SCAN+rVV10": {"it_is": "a converged saddle", "zero-point_energy_above_the_free_gas's_eV": 0.05, "gas's_wavenumbers_per_cm": [210, 540], "nearest_contacts_Å": "He···H 1.77, He···H 1.97, He···H 2.16, He···C 2.29, He···H 2.46, He···C 2.57", "gas's_Bader_charge": -0.03, "from_its_centre_to_the_untouched_film's_nearest_atom_Å": 1.48, "film's_largest_move_Å": "H 0.36", "film's_strain_energy_eV": 0.12, "film's_bonds_changed": "none", "film's_atoms_within_4_Å_of_that_centre": "H 1.05 1.05 -0.95; H -0.63 -1.47 -1.15; H -0.34 -0.52 2.06; C -1.05 -1.22 1.63; H 1.78 1.13 1.28; C 0.78 1.95 -1.49; C 1.18 1.94 1.68; C -0.60 -2.51 1.23; C -2.33 -0.81 1.47; H -2.02 1.30 1.70; C -0.45 -2.38 -1.71; C 0.61 3.02 -0.70; C 0.81 3.07 0.80; C -2.73 0.54 2.06; C 0.56 -3.10 1.61; H 0.81 -1.62 3.05; H 1.70 0.88 -2.99; H 2.80 -1.43 1.74; C 1.07 1.78 -2.97; H -3.54 1.06 -0.35; H -1.26 3.47 0.52; C -1.48 -3.40 0.40; H -0.93 2.94 2.11; C 0.99 2.07 3.02; H 2.94 0.33 2.39; C -0.26 -2.27 -3.05; C -0.54 3.58 1.32; C -3.30 -1.77 0.98; C -0.66 -3.70 -0.94; C 1.32 -2.55 2.78"}}, "barrier_to_diffusion_eV": {"r²SCAN+rVV10": 0.52, "rev-vdW-DF2": 0.58, "PBE0-D3(BJ)": 0.47, "r²SCAN": 0.52}, "the_step_across_that_top_in_r²SCAN+rVV10": {"gas's_move_Å": 4.7, "film's_largest_move_Å": 0.1, "smallest_ring_found_that_the_gas_passes_through": "C₂₁", "top_above_the_minima_on_its_two_sides,_at_the_relaxations'_settings_eV": [0.42, 0.53]}}}, "run_times": ["r²SCAN+rVV10 relaxation and vibrations of the free gas, in VASP (1 atoms): 45 s on 16 vCPUs (AMD EPYC).", "single points in r²SCAN+rVV10, then rev-vdW-DF2, then r²SCAN, then PBE0-D3(BJ), in VASP, 16 runs (1 to 151 atoms): 185 to 1,973 s each on 16 vCPUs (AMD EPYC, Intel Xeon).", "r²SCAN+rVV10 relaxation of the film alone, in VASP, 5 runs (150 atoms): 154 to 222 s each on 16 vCPUs (AMD EPYC).", "the search for sites and paths with the learned potential PET-MAD-S 1.6, 5 runs (151 atoms): 1,432 to 4,002 s each on 16 vCPUs (AMD EPYC).", "r²SCAN+rVV10 relaxation of the gas at a site, in VASP, 20 runs (151 atoms): 99 to 368 s each on 16 vCPUs (AMD EPYC, Intel Xeon).", "r²SCAN+rVV10 search for the saddle at a top, in VASP, 15 runs (151 atoms): 201 to 381 s each on 16 vCPUs (AMD EPYC, Intel Xeon).", "r²SCAN+rVV10 relaxations from both sides of the highest top, in VASP, 5 runs (151 atoms): 621 to 1,111 s each on 16 vCPUs (AMD EPYC).", "single points in r²SCAN+rVV10, in VASP, 10 runs (150 atoms): 185 to 291 s each on 16 vCPUs (AMD EPYC, Intel Xeon).", "r²SCAN+rVV10 vibrations of the gas in the held film, in VASP, 10 runs (151 atoms): 216 to 433 s each on 16 vCPUs (AMD EPYC, Intel Xeon)."]}